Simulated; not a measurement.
{"material": "amorphous Si₂₉Ga₈Te₆₃", "family": "infrared chalcogenide glasses", "design": {"base": "Te", "second": "Ga", "second_percent": 8, "third": "Si", "third_percent": 29, "fourth": null, "fourth_percent": 0}, "nominal_atomic_percent": {"Ga": 8.0, "Si": 29.0, "Te": 63.0}, "method": "One cell of this glass, which learned potentials quenched from the melt and DFT then relaxed. One cell's values scatter about the glass's. The melts were cooled under a load, which was chosen to bring six trial glasses near their measured densities. So fast a quench leaves more disorder than a real glass has, and the composition may really crystallise or unmix. VASP then calculated the cells in r²SCAN+rVV10 at one k-point, without spin. A cell counts as relaxed if no force is over 0.15 eV/Å. A learned potential proposes how the ions follow a strain or a field, and directions in which it slides are pinned. That can leave one cell's modulus a fifth too high. The moduli are Voigt's averages, an upper bound. Neighbours are counted within 0.4 Å of the sum of their covalent radii but not across four-membered rings, and their means are over the atoms. The mean bond length averages each kind of bond's median. The formation energy is from the elements' crystals and molecules, whose runs had their own cutoff and k-meshes, with no correction. The electrons' responses are plain r²SCAN's. The spectrum is of independent electrons on a finer mesh, with the empty bands raised by HSE06's shift. Tauc's line is fitted where α is 100,000 to 400,000 per cm. The index is at 1550 nm, from that spectrum alone. The index leaves out the defects' absorption, below the Tauc gap or under 0.25 eV in r²SCAN. A nearly gapless cell's index can be a fifth from the others'.", "check_against_measurements": {"summary": "Against measurements on chalcogenide films and glasses, this method's mean error, and its root-mean-square error in a change, were: density 3% low and 4% (32 cases, and 1 with no value); Young's modulus 14% low and 20% (32 cases); index 7% high and 11% (18 cases); dielectric constant κ 4% high and 24% (8 cases, and 2 with no value); Tauc gap 22% low and 29% (27 cases). Over amorphous materials of all sorts, they were 1% high and 2% for 50 bond lengths, and 1% high and 13% for 53 coordination numbers. Between like materials the Tauc gap did no better than predicting no change. There were too few cases to judge dielectric constant κ. No formation energy or thermal conductivity was compared.", "properties": {"density": {"bar": "met", "least_change_taken_as_resolved": "10%"}, "Young's modulus": {"bar": "missed, with an error in a change of 20%, against a bar of 13% and 44% for predicting no change", "least_change_taken_as_resolved": "22%"}, "refractive index": {"bar": "missed, with an error in a change of 11%, against a bar of 3.5% and 22% for predicting no change", "least_change_taken_as_resolved": "13%"}, "mean bond length": {"bar": "missed, with an error in a change of 2.7% among films, against a bar of 2% and 22% for predicting no change", "least_change_taken_as_resolved": "4%"}, "mean coordination number": {"bar": "missed, with an error in a change of 13% (15% among films), against a bar of 10% and 69% for predicting no change", "least_change_taken_as_resolved": "17%"}}, "failed": {"Tauc gap, between like materials": "an error in a change of 29%, against a bar of 9% and 24% for predicting no change"}}, "atoms_in_the_cell": {"Ga": 8, "Si": 29, "Te": 63}, "density_g_per_cm3": 4.439, "youngs_modulus_gpa": 17.822, "mean_coordination": 2.8, "mean_bond_length_angstrom": 2.548, "formation_energy_ev_per_atom": -0.046, "static_dielectric_constant": 10.251, "refractive_index": 2.893, "tauc_gap_ev": 1.181, "bulk_modulus_gpa": 13.113, "shear_modulus_gpa": 6.997, "electronic_dielectric_constant": 7.923, "hse06_gap_between_levels_at_gamma_ev": 1.234, "failures": [], "structure_from_the_learned_potential": {"cubic_cell_side_angstrom": 15.158, "positions_angstrom": {"Ga": [[12.9, 10.813, 14.874], [6.399, 9.336, 11.299], [7.597, 10.949, 4.979], [3.314, 4.156, 7.242], [1.431, 11.474, 7.581], [11.037, 9.965, 11.481], [10.069, 13.082, 10.519], [12.551, 7.34, 13.952]], "Si": [[10.572, 12.666, 3.255], [3.823, 1.401, 4.528], [6.604, 4.871, 1.973], [11.426, 0.722, 8.741], [12.343, 1.274, 2.385], [1.873, 13.004, 9.389], [0.32, 2.697, 3.88], [14.722, 9.401, 6.151], [1.539, 4.507, 10.594], [12.049, 13.892, 0.549], [4.679, 11.709, 13.691], [3.882, 4.431, 10.845], [0.952, 6.251, 3.873], [11.338, 6.049, 10.568], [2.607, 3.121, 3.544], [13.72, 7.293, 0.907], [10.561, 4.338, 9.18], [9.947, 7.961, 10.656], [9.134, 1.166, 8.891], [5.311, 11.864, 7.881], [5.402, 2.909, 1.365], [2.873, 7.469, 12.388], [7.078, 7.257, 3.884], [1.958, 1.043, 11.43], [4.807, 0.534, 13.171], [11.683, 7.268, 7.387], [2.957, 10.716, 12.374], [10.088, 0.668, 5.289], [9.968, 6.626, 1.225]], "Te": [[11.507, 11.185, 9.085], [5.972, 1.284, 3.205], [13.322, 6.69, 9.156], [11.592, 14.389, 6.711], [6.299, 2.315, 14.228], [0.287, 0.736, 5.476], [5.433, 12.966, 2.259], [10.372, 11.978, 0.759], [9.919, 5.483, 6.982], [12.121, 5.071, 12.728], [1.284, 8.688, 4.407], [7.148, 10.78, 2.391], [13.88, 9.657, 1.809], [4.98, 5.458, 8.852], [13.37, 9.463, 12.594], [4.406, 1.815, 10.783], [6.731, 13.103, 6.203], [10.188, 8.312, 14.58], [0.236, 9.316, 8.533], [0.907, 4.208, 8.206], [11.319, 2.624, 4.207], [3.782, 9.05, 10.562], [3.397, 12.011, 0.721], [11.093, 1.028, 0.216], [12.153, 5.569, 1.906], [6.258, 13.64, 13.196], [0.567, 2.919, 12.264], [6.716, 8.61, 5.949], [8.672, 4.546, 0.575], [14.576, 2.076, 1.601], [4.478, 5.612, 13.008], [0.817, 0.153, 9.396], [12.613, 2.928, 8.681], [12.762, 8.035, 5.275], [14.785, 11.873, 5.674], [8.336, 1.887, 6.607], [9.933, 8.959, 8.194], [8.71, 3.146, 10.379], [0.656, 6.609, 11.67], [7.703, 7.053, 11.246], [6.296, 9.823, 13.868], [0.836, 6.157, 1.302], [7.95, 14.345, 9.755], [2.951, 3.214, 1.065], [8.91, 14.534, 3.437], [12.247, 14.489, 10.658], [12.891, 13.932, 3.052], [7.074, 4.786, 4.451], [3.655, 10.479, 6.653], [7.176, 10.806, 9.295], [5.622, 7.194, 1.778], [13.85, 13.195, 14.195], [2.454, 14.857, 13.525], [2.163, 9.076, 14.182], [10.329, 11.095, 5.133], [14.36, 4.727, 4.912], [4.337, 13.285, 9.758], [9.372, 8.023, 3.246], [0.932, 11.889, 11.5], [3.274, 5.318, 4.635], [9.537, 11.707, 12.616], [4.374, 1.789, 6.919], [2.329, 14.551, 4.127]]}}, "structure_relaxed_by_dft": {"cubic_cell_side_angstrom": 15.212, "positions_angstrom": {"Ga": [[13.01, 10.835, 14.921], [6.401, 9.378, 11.345], [7.594, 10.961, 5.018], [3.287, 4.273, 7.23], [1.428, 11.51, 7.594], [11.056, 10.019, 11.521], [10.08, 13.126, 10.539], [12.585, 7.343, 13.993]], "Si": [[10.606, 12.675, 3.298], [3.842, 1.431, 4.529], [6.637, 4.856, 1.976], [11.438, 0.726, 8.773], [12.363, 1.275, 2.419], [1.868, 13.028, 9.432], [0.323, 2.722, 3.877], [14.776, 9.443, 6.191], [1.554, 4.528, 10.591], [12.108, 13.912, 0.541], [4.661, 11.829, 13.751], [3.901, 4.491, 10.844], [0.932, 6.277, 3.872], [11.351, 6.08, 10.649], [2.605, 3.136, 3.513], [13.753, 7.316, 0.936], [10.578, 4.384, 9.249], [9.954, 7.993, 10.713], [9.148, 1.15, 8.92], [5.325, 11.864, 7.922], [5.428, 2.916, 1.348], [2.894, 7.499, 12.387], [7.12, 7.272, 3.905], [2.007, 1.052, 11.41], [4.824, 0.567, 13.232], [11.746, 7.298, 7.43], [2.988, 10.807, 12.399], [10.101, 0.639, 5.308], [10.013, 6.617, 1.259]], "Te": [[11.523, 11.238, 9.122], [5.978, 1.252, 3.177], [13.347, 6.692, 9.234], [11.616, 14.434, 6.744], [6.312, 2.4, 14.245], [0.356, 0.815, 5.531], [5.548, 13.056, 2.167], [10.437, 11.986, 0.777], [9.971, 5.525, 7.03], [12.222, 5.063, 12.758], [1.266, 8.702, 4.413], [7.214, 10.839, 2.416], [13.946, 9.686, 1.823], [4.955, 5.569, 8.849], [13.397, 9.476, 12.647], [4.453, 1.857, 10.862], [6.749, 13.124, 6.265], [10.209, 8.278, 14.637], [0.212, 9.366, 8.578], [0.887, 4.21, 8.211], [11.342, 2.611, 4.258], [3.793, 9.129, 10.597], [3.411, 12.093, 0.762], [11.151, 1.012, 0.22], [12.2, 5.599, 1.985], [6.279, 13.737, 13.27], [0.63, 2.928, 12.285], [6.742, 8.598, 5.984], [8.753, 4.499, 0.642], [14.605, 2.042, 1.62], [4.519, 5.654, 13.019], [0.855, 0.141, 9.389], [12.615, 2.942, 8.769], [12.828, 8.046, 5.315], [14.832, 11.91, 5.687], [8.362, 1.876, 6.627], [9.989, 8.979, 8.222], [8.712, 3.146, 10.38], [0.675, 6.63, 11.692], [7.714, 7.086, 11.282], [6.306, 9.947, 13.907], [0.82, 6.166, 1.297], [7.949, 14.418, 9.835], [2.97, 3.184, 1.037], [8.934, 14.552, 3.453], [12.275, 14.54, 10.671], [12.92, 13.971, 3.045], [7.08, 4.791, 4.467], [3.658, 10.499, 6.686], [7.196, 10.771, 9.281], [5.674, 7.186, 1.777], [13.922, 13.233, 14.237], [2.475, 14.865, 13.483], [2.209, 9.107, 14.185], [10.342, 11.111, 5.192], [14.408, 4.748, 4.933], [4.327, 13.225, 9.845], [9.416, 8.031, 3.275], [0.903, 11.914, 11.531], [3.264, 5.349, 4.606], [9.601, 11.796, 12.693], [4.412, 1.937, 6.893], [2.368, 14.6, 4.245]]}}, "run_times": ["melt and quench on a learned NEP in LAMMPS, and an anneal on PET-MAD-S 1.6, 6 runs (100 atoms): 722 to 1,086 s each on 4 vCPUs (AMD EPYC).", "r²SCAN+rVV10 relaxation in VASP, 6 runs (100 atoms): 335 to 1,152 s each on 16 vCPUs (AMD EPYC, Intel Xeon).", "r²SCAN response to a field in VASP, 4 runs (100 atoms): 1,096 to 4,306 s each on 16 vCPUs (AMD EPYC, Intel Xeon).", "r²SCAN+rVV10 force constants in VASP, 4 runs (100 atoms): 498 to 764 s each on 16 vCPUs (AMD EPYC).", "r²SCAN+rVV10 elastic constants in VASP, 6 runs (100 atoms): 857 to 1,865 s each on 16 vCPUs (AMD EPYC, Intel Xeon).", "HSE06 levels in VASP, 4 runs (100 atoms): 131 to 270 s each on 16 vCPUs (AMD EPYC, Intel Xeon).", "r²SCAN optical spectrum in VASP, 4 runs (100 atoms): 460 to 869 s each on 16 vCPUs (AMD EPYC, Intel Xeon)."]}